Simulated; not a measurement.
{"formula": "La2Si3O9", "space_group": "C2/m", "property": "surface energy and band edges", "of": {"face": "(0 0 1)", "termination": "half a plane of O, with 2 O at 0.09 Å and Si at 0.50 Å beneath it as cut"}, "method": {"name": "r²SCAN on a slab, with HSE06 for the band edges that are marked so", "program": "dft", "known_error": "In our tests on ten faces, ionisation energies were on average 0.4 eV off in HSE06 and 0.8 in r²SCAN, and up to 1.1 and 1.7 too low (MgO), and seven faces' affinities 0.3 and 0.4 eV off on average, and up to 0.9 and 1.2; the surface energy is untested."}, "notes": ["The band edges are the crystal's own, and leave out the face's states in the gap.", "The cut leaves half of one plane on each side, and a face that ends in a whole plane can have very different values.", "The cut breaks 26.3 La–O (2.45 to 2.82 Å) and 4.4 Si–O (1.81 Å) bonds per nm², for the two new faces together.", "The slab is bare and stoichiometric. A learned potential (PET-OMat) chose its cut and starting positions, from which r²SCAN relaxed it, with its middle held. A reconstruction may have been missed.", "The remaining notes are on the crystal's structure and ground state.", "The gap in r²SCAN is typically 20 to 30% too narrow, by our tests."], "caution": "The crystal's structure or ground state is in some doubt; see the notes after the results.", "structure": {"cell": {"a": 16.621, "b": 5.489, "c": 7.393, "beta": 111.34}, "sites": [["La", "4i", 0.1135, 0, 0.7141], ["La", "4i", 0.2102, 0, 0.3296], ["Si", "4g", 0, 0.2367, 0], ["Si", "4i", 0.3314, 0, 0.9566], ["Si", "4i", 0.4316, 0, 0.5732], ["O", "4h", 0, 0.2976, 0.5], ["O", "4i", 0.0222, 0, 0.1703], ["O", "4i", 0.2636, 0, 0.7375], ["O", "4i", 0.2877, 0, 0.1155], ["O", "4i", 0.4761, 0, 0.8238], ["O", "8j", 0.1083, 0.2541, 0.0134], ["O", "8j", 0.1436, 0.2792, 0.4876]], "relaxed_in": "r²SCAN", "starting_structure": "a calculated one from the Alexandria database", "slab": {"atoms": 84, "thickness_A": 20.7, "surface_cell": {"a": 5.49, "b": 8.75, "gamma": 71.7}}}, "values": {"surface_energy_J_per_m2": 1.0, "ionisation_energy_eV": 6.99, "electron_affinity_eV": 1.86, "ionisation_energy_hse06_eV": 7.77, "electron_affinity_hse06_eV": 1.38, "gap_at_face_eV": 4.53, "filled_surface_states_above_valence_top_eV": 0.6, "tensile_surface_stress_averaged_over_directions_N_per_m": 1.6, "outer_atoms_move_out_from_slab_middle_A": {"O": -0.38}}, "ground_state": {"method": "r²SCAN", "program": "dft", "energy_above_hull_meV_per_atom": 71, "magnetic_order": "none"}, "notes_on_the_results": {"notes": ["The remaining notes are on the crystal's structure and ground state.", "Another structure of this formula, one from the Materials Project in space group P6_3/m, lies 29 meV per atom below the crystal."]}, "run_times": {"this_property": ["The learned potential PET-OMat, first guess at the structure, which DFT may not use (28 atoms): 15 s on 4 vCPUs (Intel Xeon).", "The learned potential PET-OMat, screening and relaxations of candidate slabs, 3 runs (at most 128 atoms): from 4.8 min (1 face) to 23 min (15 faces) on 16 vCPUs (AMD EPYC), summing to 34 min.", "r²SCAN relaxation in a fixed cell, 6 runs (cell with vacuum): from 2.4 min (56 atoms, 6 k-points, 9 steps) to 43 min (168 atoms, 4 k-points, 12 steps) on 16 vCPUs, summing to 68 min.", "r²SCAN single point, 8 runs (cell with vacuum): from 21 s (56 atoms, 6 k-points) to 3.4 min (168 atoms, 6 k-points) on 16 vCPUs, summing to 9.2 min.", "r²SCAN single point, 4 runs: from 14 s (28 atoms, 48 k-points) to 61 s (56 atoms, 6 k-points, cell with vacuum) on 4 vCPUs (Intel Xeon), summing to 2.0 min.", "r²SCAN single point with band energies, 3 runs (cell with vacuum): from 3.8 min (84 atoms, 12 k-points, bands at 29 k-points) to 15 min (168 atoms, 6 k-points, bands at 17 k-points) on 16 vCPUs, summing to 24 min.", "r²SCAN single point with band energies, 2 runs (28 atoms, bands at 1 k-point): 12 s (16 k-points) and 18 s (36 k-points) on 4 vCPUs (Intel Xeon).", "HSE06 single point with band energies (28 atoms, 16 k-points, bands at 2 k-points): 73 s on 16 vCPUs (AMD EPYC).", "HSE06 single point (112 atoms, 2 k-points, cell with vacuum): 31 min on 32 vCPUs (AMD EPYC).", "HSE06 single point, 2 runs (56 atoms, 6 k-points, cell with vacuum): 26 to 29 min each on 16 vCPUs (Intel Xeon).", "Together these used 68 vCPU-hours.", "These runs were for 3 cuts of its faces together."]}}